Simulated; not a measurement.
{"formula": "BaRuSbO6", "space_group": "P312", "property": "band gap and magnetic moments under pressure", "method": {"name": "r²SCAN, from cells of slightly less and more volume with the shape and atoms relaxed, at 0 K", "program": "dft", "known_error": "In our tests of r²SCAN on nine mostly stiff crystals without moments, the gap's dE/d ln V was on average 1.0 eV from the measured one and its dE/dP 7 meV per GPa, though a soft crystal's error per GPa can be many times that, and those tests say nothing of a magnet's slopes."}, "notes": ["The slopes leave out spin–orbit coupling, which can change them.", "The remaining notes are on the crystal's structure and ground state.", "The magnetic orders were compared without spin–orbit coupling, which is strong on Ru, and can change which is lowest.", "r²SCAN can choose the wrong magnetic order, or give one to a crystal that really has none."], "caution": "Some of these results are doubtful; see the notes after them.", "values": {"gap_slope_with_pressure_meV_per_GPa": -4.4, "gap_slope_with_log_volume_eV": 0.4, "least_direct_gap_slope_with_log_volume_eV": 0.16, "log_moment_slope_with_log_volume": 0.04, "hydrostatic_bulk_modulus_GPa": 90.9}, "structure": {"cell": {"a": 5.273, "c": 5.782}, "sites": [["Ba", "1a", 0, 0, 0], ["Ru", "1d", "1/3", "2/3", 0.5], ["Sb", "1f", "2/3", "1/3", 0.5], ["O", "6l", 0.0054, 0.3849, 0.6901]], "relaxed_in": "r²SCAN", "starting_structure": "a calculated one from the Alexandria database"}, "ground_state": {"method": "r²SCAN", "program": "dft", "energy_above_hull_meV_per_atom": 26, "band_gap_eV": 1.15, "band_gap_with_spin_orbit_eV": 1.14, "magnetic_order": "antiferromagnetic"}, "notes_on_the_results": {"notes": ["With 2% less and more volume (steps of 0.02 in ln V), and the shape and atoms relaxed, in the same magnetic order, the pressure changes by +1.89 and −1.74 GPa, which is a bulk modulus of 90.9 GPa. Each 1% of volume changes a by 0.18% and c by 0.64%.", "The r²SCAN gap changes by −9 meV when squeezed and by +7 meV when stretched, so dE/d ln V is 0.40 eV and dE/dP is −4.4 meV per GPa.", "The least direct gap changes by −4 meV when squeezed and by +2 meV when stretched, so its dE/d ln V is 0.16 eV and its dE/dP is −1.8 meV per GPa.", "The integral of the spin density's size, which is 0.33 μB per atom, changes by −0.09% when squeezed and by +0.08% when stretched, so d ln m/d ln V is 0.04.", "A slope of under 1 eV in the volume is within the method's error, so even its sign is unsure.", "The remaining notes are on the crystal's structure and ground state.", "A non-collinear magnetic order, of which none was calculated, is likely to be lower.", "Without a U, the gap in r²SCAN of a compound with moments on an open d shell can be several times too narrow."]}, "run_times": {"this_property": ["r²SCAN relaxation in a fixed cell, 7 runs (18 atoms, 128 k-points, spin-polarised): from 27 s (1 step) to 52 s (4 steps) on 16 vCPUs (AMD EPYC), summing to 4.8 min.", "r²SCAN single point with band energies, 3 runs (18 atoms, 128 k-points, spin-polarised): from 27 s (bands at 46 k-points) to 36 s (bands at 56 k-points) on 16 vCPUs (AMD EPYC), summing to 95 s.", "Together these used 1.7 vCPU-hours."]}}